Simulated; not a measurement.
{"formula": "GaAlSeS", "space_group": "P3m1", "property": "Pockels effect", "method": {"name": "r²SCAN perturbation theory for χ⁽²⁾, the Raman tensors and the Born charges, and r²SCAN+rVV10 finite displacements for the vibrations at Γ, in a clamped cell at 0 K and at low optical frequency", "program": "The DFT code, with our own scripts for combining those by Veithen, Gonze and Ghosez's formula", "known_error": "In our tests on ten bulk crystals with gaps over 1.5 eV in r²SCAN, a main entry was typically 16% from the measured one and 0.6 to 1.3 times it, but three or four times off against films of AlN and GaN, and other entries were rougher."}, "notes": ["r is in Voigt's notation, with x along a and z along c. Symmetry gives the entries that aren't listed, and all change sign in the inverted crystal.", "Each largest value is over all polarisations of the light and directions of the field. The field's sense, which isn't given, is the one that makes r positive, and its parts' signs follow that.", "A field E changes the refractive index n by −n³rE/2.", "The remaining notes are on the crystal's structure and ground state.", "The gap in r²SCAN+rVV10 is typically 20 to 30% too narrow, by our tests."], "structure": {"cell": {"a": 3.673, "c": 7.95}, "sites": [["Ga", "1a", 0, 0, 0], ["Al", "1a", 0, 0, 0.312], ["Se", "1b", "1/3", "2/3", 0.848], ["S", "1c", "2/3", "1/3", 0.4346]], "relaxed_in": "r²SCAN+rVV10", "starting_structure": "a calculated one from the Alexandria database"}, "values": {"largest_r_pm_per_V": 1.57, "largest_n3r_pm_per_V": 21.1, "largest_n3r_over_the_permittivity_along_the_field_pm_per_V": 3.14, "of_the_largest_r": {"light_polarised": "along c", "field": "along c", "electrons_part_pm_per_V": 1.39, "ions_part_pm_per_V": 0.18, "clamped_permittivity_along_the_field": 5.33, "vibrations_that_give_most": [{"frequency_cm-1": 172, "part_pm_per_V": 0.26, "kinetic_energy": "49% on S, 34% on Se and 16% on Al"}, {"frequency_cm-1": 436, "part_pm_per_V": -0.09, "kinetic_energy": "70% on Al and 21% on S"}]}, "of_the_largest_n3r": {"light_polarised": "at θ = 76° from z and φ = 30° from x", "field": "at θ = 75° from z and φ = 30° from x", "refractive_index": 2.511, "r_pm_per_V": 1.33, "electrons_part_pm_per_V": 1.28, "ions_part_pm_per_V": 0.05, "vibrations_that_give_most": [{"frequency_cm-1": 363, "part_pm_per_V": 0.42, "kinetic_energy": "55% on Al and 45% on S"}, {"frequency_cm-1": 215, "part_pm_per_V": -0.32, "kinetic_energy": "53% on Ga and 47% on Se"}]}, "r_pm_per_V": {"r33": -1.57, "r22": -1.08, "r51": 0.59, "r13": 0.45}, "electrons_parts_pm_per_V": {"r33": -1.39, "r22": -0.98, "r51": 0.66, "r13": 0.5}, "ions_parts_pm_per_V": {"r33": -0.18, "r22": -0.11, "r51": -0.07, "r13": -0.04}, "refractive_indices_for_light_polarised": {"across c": 2.533, "along c": 2.2}}, "ground_state": {"method": "r²SCAN+rVV10", "program": "dft", "energy_above_hull_meV_per_atom": 67, "magnetic_order": "none"}, "notes_on_the_results": {"notes": ["The electrons' response keeps r²SCAN's own gap, which is about 2.1 eV on its k-mesh, though a mesh can miss the band edges. The cell is clamped, as above its acoustic resonances, so the part that a piezoelectric strain adds is left out.", "The ratio of n³r to the clamped permittivity along the field is largest for about the same light and field as r."]}, "run_times": {"this_property": ["r²SCAN DFPT Raman tensors and χ⁽²⁾ with their ground state (4 atoms, 108 k-points, 864-point k-mesh for the density and further k-points of its own for the field's response): 1.8 min on 16 vCPUs (Intel Xeon).", "r²SCAN+rVV10 finite-difference Γ-point phonons with their ground state (4 atoms, 243 k-points): 19 s on 16 vCPUs (Intel Xeon).", "r²SCAN DFPT permittivity and Born charges with their ground state (4 atoms, 243 k-points, further k-points of its own for the field's response): 41 s on 4 vCPUs (Intel Xeon).", "Together these used 36 vCPU-minutes."]}}